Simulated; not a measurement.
{"formula": "Ba6Bi3As", "space_group": "P2_1/c", "property": "electric field gradients and quadrupole couplings", "method": {"name": "r²SCAN+rVV10", "program": "dft", "known_error": "In our tests on 74 crystals, 83 quadrupole couplings of various elements lay typically 10% from the measured ones, and within 25% four times in five, though small ones can be far off."}, "notes": ["The gradients are for atoms at rest. Vzz is the tensor's principal value of largest size. A coupling is the size of eQVzz/h, for the isotope's tabulated quadrupole moment Q (Stone, IAEA, INDC(NDS)-0833, 2021, and for Bi arXiv:2503.19488). A site's number counts its element's sites in the structure's order. The gradients are calculated with harder PAW data than usual, which can change the gradients at elements other than Bi by about a tenth.", "Spin–orbit coupling is left out, which can move the gradients at and beside Bi. In our tests it moved some heavy elements' by next to nothing, and Bi's in Bi₂Se₃ by over half.", "The remaining notes are on the crystal's structure and ground state.", "The ground state's two gaps alone don't show whether spin–orbit coupling has inverted the bands.", "Without spin–orbit coupling, the gap in r²SCAN+rVV10 of a compound of Pb, Bi or Po can be far wider than the real one, as it is in PbTe and Bi₂Te₃.", "With spin–orbit coupling a gap in r²SCAN+rVV10 is usually too narrow, unless the bands are inverted, so it needn't be nearer the real one than the gap without."], "values": {"sites": {"Ba1": {"Vzz_1e21_V_per_m2": -13.6, "asymmetry": 0.38, "isotope": "137Ba", "quadrupole_coupling_size_MHz": 77.8, "highest_NQR_line_MHz": 39.8}, "Ba2": {"Vzz_1e21_V_per_m2": -13.9, "asymmetry": 0.33, "isotope": "137Ba", "quadrupole_coupling_size_MHz": 79.2, "highest_NQR_line_MHz": 40.3}, "Ba3": {"Vzz_1e21_V_per_m2": 13.3, "asymmetry": 0.24, "isotope": "137Ba", "quadrupole_coupling_size_MHz": 75.6, "highest_NQR_line_MHz": 38.2}, "Bi1": {"Vzz_1e21_V_per_m2": 20.0, "asymmetry": 0.35, "Vzz_axis": "at 65° to its shortest bond (to Ba)", "isotope": "209Bi", "quadrupole_coupling_size_MHz": 204, "highest_NQR_line_MHz": 33.6}, "Bi2": {"Vzz_1e21_V_per_m2": -15.2, "asymmetry": 0.59, "Vzz_axis": "towards a neighbouring Ba", "isotope": "209Bi", "quadrupole_coupling_size_MHz": 155, "highest_NQR_line_MHz": 25.0}, "As": {"Vzz_1e21_V_per_m2": 4.21, "asymmetry": 0.45, "isotope": "75As", "quadrupole_coupling_size_MHz": 31.7, "highest_NQR_line_MHz": 16.4}}}, "structure": {"cell": {"a": 8.513, "b": 9.192, "c": 14.72, "beta": 125.18}, "sites": [["Ba", "4e", 0.1255, 0.1798, 0.4328], ["Ba", "4e", 0.2545, 0.6956, 0.4286], ["Ba", "4e", 0.4047, 0.0732, 0.2588], ["Bi", "2a", 0, 0, 0], ["Bi", "4e", 0.2207, 0.0816, 0.749], ["As", "2d", 0.5, 0, 0.5]], "relaxed_in": "r²SCAN+rVV10", "starting_structure": "a calculated one from the Alexandria database"}, "ground_state": {"method": "r²SCAN+rVV10", "program": "dft", "energy_above_hull_meV_per_atom": 62, "magnetic_order": "none"}, "notes_on_the_results": {"notes": ["By Löwdin's projections, Bi1's p orbital along the axis of Vzz holds 1.31 electrons, and the two across it 1.34 each on average; Bi2's p orbital along the axis of Vzz holds 1.33 electrons, and the two across it 1.33 each on average. These counts move charge from anions to cations, so they compare only between sites with like neighbours, and to about 0.03 electron. In our tests an imbalance of under 0.2 electron followed the gradient poorly."]}, "run_times": {"this_property": ["r²SCAN+rVV10 single point with electric field gradients (20 atoms, 48 k-points, 800 eV cutoff): 72 s on 16 vCPUs (AMD EPYC).", "r²SCAN+rVV10 single point (20 atoms, 48 k-points): 33 s on 16 vCPUs (AMD EPYC).", "Together these used 28 vCPU-minutes."]}}